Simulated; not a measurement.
{"formula": "C14H12O8Zn2", "space_group": "I4_1/a", "property": "orbital make-up of the electronic states", "method": {"name": "r²SCAN+rVV10, with Löwdin's projections of the states", "program": "our DFT code", "known_error": "In our tests on 61 crystals, our DFT code and VASP agreed within 0.05 eV on a centre and 1 point on a share nine times in ten, but another choice of orbitals often changes a share by 10 to 60% of itself, and typically moves a centre by 0.1 eV, or by 0.3 for an early metal's d and 0.7 for a metal's p."}, "notes": ["Our DFT code projects the states on free atoms' orbitals, made orthogonal by Löwdin's method, and our own script averages over energy, so counts and shares are approximate.", "A shell's centre is the mean energy of the middle 80% of its filled states, over all its element's atoms, and its marks are the means around their 10% and 90% points. Its count includes its share of the bonds, so a formally empty shell has one too.", "In our tests against measurement (in arXiv:1505.05245 and arXiv:2007.11150), r²SCAN put the d states of Zn and Cd 1.6 to 3.2 eV too high.", "Energies are from the valence-band top, and states are counted down to −12 eV, or −17 for Zn 3d. A shell may have gaps between its marks, so its centre is a mean and needn't be a level. Weight in a distant band can pull a mark far out, and the centre too.", "The shares of the highest filled and the lowest empty state are means over any states that are degenerate with them. Those within 0.3 eV can differ, since a flatter band nearby can outweigh that state.", "The rest of the states lies in shells that aren't named, such as most elements' outer s, or in no orbital, as between the atoms. Most metals' empty p shells aren't projected on, so their neighbours' counts and shares take in part of that weight.", "The remaining notes are on the crystal's structure and ground state.", "The gap in r²SCAN+rVV10 is typically 20 to 30% too narrow, by our tests."], "caution": "Some of these results are doubtful; see the notes after them.", "values": {"filled_shells": {"Zn 3d": {"electrons_per_atom": 9.9, "centre_eV": -4.25, "lower_mark_eV": -6.2, "upper_mark_eV": -2.6}, "H 1s": {"electrons_per_atom": 0.8, "centre_eV": -4.62, "lower_mark_eV": -10.6, "upper_mark_eV": -1.7}, "C 2p": {"electrons_per_atom": 2.6, "centre_eV": -4.47, "lower_mark_eV": -9.3, "upper_mark_eV": -1.4}, "O 2p": {"electrons_per_atom": 4.8, "centre_eV": -3.36, "lower_mark_eV": -7.7, "upper_mark_eV": -0.6}}, "shares_within_0.3_eV_of_the_valence_band_top_percent": {"O 2p": 56, "C 2p": 32, "Zn 3d": 5, "H 1s": 3, "the rest": 4}, "shares_within_0.3_eV_of_the_conduction_band_bottom_percent": {"C 2p": 51, "O 2p": 29, "H 1s": 1, "the rest": 18}, "shares_of_the_highest_filled_state_percent": {"O 2p": 56, "C 2p": 33, "Zn 3d": 4, "H 1s": 3, "the rest": 4}, "shares_of_the_lowest_empty_state_percent": {"C 2p": 51, "O 2p": 28, "H 1s": 1, "the rest": 19}}, "structure": {"origin_choice": 2, "cell": {"a": 7.315, "c": 24.635}, "sites": [["Zn", "8e", 0, 0.25, 0.0304], ["H", "16f", 0.0462, 0.0881, 0.4005], ["H", "16f", 0.0747, 0.3447, 0.5269], ["H", "16f", 0.1248, 0.4316, 0.3499], ["C", "8e", 0, 0.25, 0.5531], ["C", "16f", 0.0292, 0.0091, 0.6249], ["C", "16f", 0.106, 0.3844, 0.661], ["C", "16f", 0.2052, 0.0257, 0.305], ["O", "16f", 0.1404, 0.0681, 0.2591], ["O", "16f", 0.1516, 0.4055, 0.1751]], "relaxed_in": "r²SCAN+rVV10", "starting_structure": "a measured one from the Crystallography Open Database"}, "ground_state": {"method": "r²SCAN+rVV10", "program": "our DFT code", "energy_above_hull_meV_per_atom": 132, "magnetic_order": "none"}, "notes_on_the_results": {"notes": ["What a shell has below the lowest energy that is counted, as in the 2s bands of N, O and F, is left out, so its count can be short. That limit may run through a band here, so the marks and centres of H 1s may depend on it."]}, "run_times": {"this_property": ["Our DFT code, r²SCAN+rVV10 single point with density of states (72 atoms, 4×4×4 k-mesh, 8×8×8 k-mesh for the density of states): 1.7 min on 16 vCPUs (AMD EPYC)."]}}